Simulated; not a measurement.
{"material": "amorphous Si₆₀B₄₀ at 2.215 g/cm³", "family": "covalent amorphous films", "design": {"base": "B", "second": "Si", "second_percent": 60, "third": null, "third_percent": 0, "fourth": null, "fourth_percent": 0, "packing": 94}, "nominal_atomic_percent": {"B": 40.0, "Si": 60.0}, "method": "One cell of this glass, which learned potentials quenched from the melt and DFT then relaxed. One cell's values scatter about the glass's. Springs hindered gas molecules from forming while it was hot, and where there is Si they also hinder any O from bonding to C or H. The density is an input. So fast a quench leaves far more dangling bonds than a real film has, and the composition may really crystallise or unmix. VASP then calculated the cells in r²SCAN+rVV10 at one k-point, without spin. A cell counts as relaxed if no force is over 0.15 eV/Å. A learned potential proposes how the ions follow a strain or a field, and directions in which it slides are pinned. That can leave one cell's modulus a fifth too high. The moduli are Voigt's averages, an upper bound. Neighbours are counted within 0.4 Å of the sum of their covalent radii but not across four-membered rings, and their means are over the atoms other than hydrogen. The mean bond length averages each kind of bond's median, and leaves out bonds to hydrogen. The formation energy is from the elements' crystals and molecules, whose runs had their own cutoff and k-meshes, with no correction. The electrons' responses are plain r²SCAN's. The spectrum is of independent electrons on a finer mesh, with the empty bands raised by HSE06's shift. The index is at 633 nm, from ε∞ in a finite field, with that spectrum's dispersion. A defect's absorption can pull a cell's index below √ε∞.", "check_against_measurements": {"summary": "Against measurements on deposited films, at their measured densities, this method's mean error, and its root-mean-square error in a change, were: Young's modulus 15% high and 31% (9 cases, and 4 with no value); index 31% high and 76% (10 cases, and 7 with no value); dielectric constant κ 4% low and 23% (13 cases, and 1 with no value). Over amorphous materials of all sorts, they were 1% high and 2% for 50 bond lengths, and 1% high and 13% for 53 coordination numbers. The index did no better than predicting no change. No formation energy or thermal conductivity was compared.", "properties": {"Young's modulus": {"bar": "missed, with an error in a change of 31%, against a bar of 22% and 143% for predicting no change", "least_change_taken_as_resolved": "37%"}, "dielectric constant κ": {"bar": "missed, with an error in a change of 23%, against a bar of 15% and 40% for predicting no change", "least_change_taken_as_resolved": "27%"}, "mean bond length": {"bar": "missed, with an error in a change of 2.7% among films, against a bar of 2% and 22% for predicting no change", "least_change_taken_as_resolved": "4%"}, "mean coordination number": {"bar": "missed, with an error in a change of 13% (15% among films), against a bar of 10% and 69% for predicting no change", "least_change_taken_as_resolved": "17%"}}, "failed": {"refractive index": "an error in a change of 76%, against a bar of 3.5% and 18% for predicting no change"}}, "atoms_in_the_cell": {"B": 40, "Si": 60}, "density_g_per_cm3": 2.215, "youngs_modulus_gpa": 142.572, "mean_coordination": 4.58, "mean_bond_length_angstrom": 2.107, "formation_energy_ev_per_atom": 0.321, "pressure_gpa": -5.084, "bulk_modulus_gpa": 75.202, "shear_modulus_gpa": 60.207, "hse06_gap_between_levels_at_gamma_ev": 0.314, "failures": ["It gave no response to a field. Its gap in r²SCAN is under 0.25 eV, which is too narrow for a finite field."], "structure_from_the_learned_potential": {"cubic_cell_side_angstrom": 11.665, "positions_angstrom": {"B": [[4.153, 11.145, 4.927], [6.154, 3.661, 9.214], [7.718, 0.069, 7.047], [7.106, 11.571, 9.978], [5.05, 1.802, 11.313], [6.599, 7.224, 5.931], [4.572, 6.743, 11.02], [7.92, 9.953, 7.162], [7.602, 3.409, 10.255], [7.548, 0.327, 11.635], [6.465, 6.877, 4.041], [4.399, 8.505, 8.2], [5.861, 2.245, 8.152], [7.557, 2.709, 8.59], [9.141, 9.826, 2.645], [4.77, 2.626, 9.651], [5.05, 9.956, 3.765], [4.413, 6.994, 9.147], [5.981, 5.04, 3.928], [5.553, 10.314, 5.34], [8.394, 6.887, 3.632], [9.835, 10.021, 4.386], [7.106, 0.944, 8.387], [9.372, 6.682, 5.118], [6.27, 4.326, 5.549], [7.46, 5.509, 3.165], [8.129, 9.857, 4.067], [8.613, 9.323, 5.613], [5.885, 6.953, 9.95], [5.881, 0.132, 11.323], [7.177, 10.641, 5.781], [5.791, 3.369, 10.895], [8.214, 6.415, 6.463], [8.007, 7.726, 5.106], [8.002, 4.656, 5.978], [6.356, 1.237, 0.899], [6.652, 10.61, 3.933], [7.533, 4.105, 4.294], [6.659, 5.642, 6.673], [5.512, 5.963, 5.384]], "Si": [[8.189, 10.008, 9.224], [10.541, 8.311, 5.461], [11.234, 4.576, 11.327], [6.288, 0.803, 2.958], [9.151, 7.917, 2.122], [3.978, 10.142, 9.264], [2.987, 5.842, 9.969], [2.529, 10.347, 5.73], [8.01, 2.154, 3.818], [3.211, 2.713, 2.871], [11.332, 4.813, 2.299], [11.534, 1.121, 2.921], [5.903, 5.527, 8.51], [0.691, 6.46, 10.281], [5.958, 8.922, 6.834], [1.748, 10.524, 9.781], [9.365, 5.065, 3.911], [11.212, 3.88, 7.636], [9.04, 4.926, 10.366], [0.186, 10.971, 8.092], [3.496, 6.124, 5.796], [10.644, 0.154, 4.868], [10.228, 10.364, 10.803], [9.487, 1.654, 1.935], [11.298, 6.364, 8.208], [0.485, 2.922, 9.703], [5.11, 2.819, 6.286], [3.046, 6.468, 3.545], [4.9, 8.008, 3.09], [3.351, 1.758, 0.727], [11.204, 8.99, 3.101], [3.063, 3.923, 6.833], [7.349, 5.154, 1.219], [7.743, 2.744, 0.555], [1.181, 10.715, 2.195], [0.913, 0.368, 6.171], [4.467, 10.346, 11.571], [7.685, 7.806, 9.899], [8.842, 1.292, 5.856], [4.412, 4.732, 2.605], [3.055, 10.147, 3.486], [10.824, 0.755, 9.684], [5.194, 0.55, 9.333], [5.201, 5.009, 0.314], [4.53, 1.405, 4.42], [1.087, 2.878, 6.005], [2.92, 3.547, 9.232], [8.978, 6.515, 8.396], [2.307, 11.458, 0.227], [8.573, 6.842, 0.149], [0.4, 8.466, 7.263], [1.793, 8.427, 1.113], [0.511, 8.798, 10.845], [0.96, 3.103, 3.549], [8.507, 1.451, 9.966], [8.918, 3.292, 7.137], [9.053, 11.141, 1.079], [4.19, 8.162, 0.768], [0.876, 6.908, 2.655], [2.828, 8.258, 6.873]]}}, "structure_relaxed_by_dft": {"cubic_cell_side_angstrom": 11.665, "positions_angstrom": {"B": [[4.048, 11.078, 4.827], [6.177, 3.669, 9.208], [7.708, 0.057, 6.994], [7.11, 11.592, 10.009], [5.006, 1.804, 11.307], [6.627, 7.209, 5.914], [4.623, 6.737, 10.979], [7.848, 9.962, 7.151], [7.642, 3.404, 10.241], [7.475, 0.295, 0.025], [6.526, 6.867, 4.032], [4.437, 8.509, 8.189], [5.888, 2.236, 8.126], [7.583, 2.727, 8.563], [8.87, 9.838, 2.665], [4.779, 2.622, 9.635], [4.931, 9.894, 3.709], [4.422, 6.935, 9.083], [6.007, 5.014, 3.892], [5.46, 10.218, 5.264], [8.448, 6.899, 3.638], [9.816, 10.012, 4.391], [7.127, 0.937, 8.367], [9.401, 6.643, 5.134], [6.294, 4.309, 5.505], [7.466, 5.545, 3.137], [8.081, 9.887, 4.181], [8.622, 9.316, 5.666], [5.89, 7.013, 9.886], [5.812, 0.145, 11.326], [7.124, 10.565, 5.681], [5.804, 3.356, 10.902], [8.241, 6.391, 6.478], [8.054, 7.714, 5.15], [8.092, 4.658, 5.91], [6.296, 1.286, 0.888], [6.589, 10.661, 3.942], [7.544, 4.096, 4.249], [6.694, 5.618, 6.643], [5.554, 5.947, 5.363]], "Si": [[8.122, 9.993, 9.257], [10.564, 8.294, 5.447], [11.254, 4.574, 11.321], [6.207, 0.843, 2.953], [9.243, 7.926, 2.112], [3.99, 10.137, 9.271], [2.99, 5.82, 9.998], [2.435, 10.247, 5.602], [7.966, 2.146, 3.75], [3.178, 2.718, 2.889], [11.378, 4.862, 2.334], [11.466, 1.244, 2.954], [5.844, 5.502, 8.434], [0.721, 6.517, 10.366], [5.952, 8.88, 6.814], [1.768, 10.524, 9.787], [9.357, 5.073, 3.855], [11.252, 3.901, 7.653], [9.066, 4.94, 10.303], [0.185, 10.961, 8.118], [3.538, 6.116, 5.824], [10.61, 0.165, 4.86], [10.225, 10.361, 10.901], [9.452, 1.678, 1.904], [11.332, 6.411, 8.268], [0.509, 2.917, 9.721], [5.126, 2.782, 6.247], [3.14, 6.468, 3.553], [5.018, 7.965, 3.067], [3.321, 1.728, 0.755], [11.204, 9.058, 3.023], [3.094, 3.919, 6.812], [7.334, 5.19, 1.204], [7.737, 2.802, 0.586], [1.016, 11.007, 2.263], [0.89, 0.333, 6.166], [4.411, 10.339, 11.591], [7.73, 7.784, 9.917], [8.797, 1.315, 5.802], [4.416, 4.696, 2.585], [2.839, 9.993, 3.321], [10.802, 0.723, 9.723], [5.202, 0.55, 9.308], [5.199, 4.998, 0.302], [4.446, 1.34, 4.413], [1.114, 2.872, 6.026], [2.93, 3.529, 9.204], [9.013, 6.524, 8.405], [2.211, 11.447, 0.259], [8.631, 6.805, 0.153], [0.436, 8.466, 7.275], [2.018, 8.432, 1.322], [0.626, 8.848, 11.047], [0.962, 3.157, 3.594], [8.5, 1.468, 9.941], [8.966, 3.285, 7.107], [8.968, 11.15, 1.128], [4.3, 8.124, 0.755], [0.946, 6.953, 2.787], [2.837, 8.248, 6.841]]}}, "run_times": ["melt and quenches on learned NEPs in LAMMPS, and an anneal on PET-MAD-S 1.6, 6 runs (100 atoms): 2,601 to 4,621 s each on 4 vCPUs (AMD EPYC, Intel Xeon).", "r²SCAN+rVV10 relaxation in VASP, 6 runs (100 atoms): 230 to 536 s each on 16 vCPUs (AMD EPYC, Intel Xeon).", "r²SCAN response to a field in VASP, with no result, 2 runs: 40 to 58 s each on 16 vCPUs (AMD EPYC, Intel Xeon).", "r²SCAN+rVV10 elastic constants in VASP, 6 runs (100 atoms): 469 to 842 s each on 16 vCPUs (AMD EPYC, Intel Xeon).", "HSE06 levels in VASP, 4 runs (100 atoms): 47 to 92 s each on 16 vCPUs (AMD EPYC, Intel Xeon).", "r²SCAN optical spectrum in VASP, 4 runs (100 atoms): 346 to 475 s each on 16 vCPUs (AMD EPYC, Intel Xeon).", "r²SCAN response to a field in VASP, 2 runs (100 atoms): 712 to 1,673 s each on 16 vCPUs (AMD EPYC, Intel Xeon).", "r²SCAN+rVV10 force constants in VASP, 2 runs (100 atoms): 405 to 495 s each on 16 vCPUs (AMD EPYC, Intel Xeon)."]}